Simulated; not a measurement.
{"formula": "Ba2CuZn4Ga3", "space_group": "P-4m2", "property": "plasma frequency and Fermi velocity", "method": {"name": "r²SCAN", "program": "The DFT code and BoltzTraP2 26.3.1", "known_error": "In our tests on 28 metals, its plasma frequencies missed the measured ones by 13% in the median and were mostly too high, most of all in the magnets Fe and FeSn, at 1.7 and 2.6 times the measured."}, "notes": ["BoltzTraP2 interpolated the bands from 654 irreducible k-points. The sums over the Fermi surface are at 300 K, without spin–orbit coupling. The plasma frequency is Drude's, unscreened. All electrons are taken to have one mean free path λ, which isn't calculated. Correlations that make electrons heavier are left out."], "values": {"plasma_frequency_eV": 4.17, "rms_fermi_velocity_1e5_m_per_s": 6.01, "resistivity_times_mean_free_path_1e-16_ohm_m2": 18.0, "lowest_plasma_frequency_eV": 3.07, "highest_plasma_frequency_eV": 4.63, "resistivity_times_mean_free_path_along_best_axis_1e-16_ohm_m2": 14.6, "resistivity_times_mean_free_path_along_worst_axis_1e-16_ohm_m2": 33.5}, "structure": {"cell": {"a": 4.499, "c": 10.629}, "sites": [["Ba", "2g", 0, 0.5, 0.2464], ["Cu", "1a", 0, 0, 0], ["Zn", "1c", 0.5, 0.5, 0.5], ["Zn", "1d", 0, 0, 0.5], ["Zn", "2g", 0, 0.5, 0.8847], ["Ga", "1b", 0.5, 0.5, 0], ["Ga", "2g", 0, 0.5, 0.6285]], "relaxed_in": "r²SCAN", "starting_structure": "a calculated one from the Alexandria database"}, "ground_state": {"method": "r²SCAN", "program": "dft", "energy_above_hull_meV_per_atom": 72, "magnetic_order": "none"}, "notes_on_the_results": {"notes": ["The plasma frequency is 4.63 eV in the ab plane and 3.07 along c, with a root mean square of 4.17. On their own k-mesh, these sums have 0.40 states per eV and atom at the Fermi level.", "The resistivity times λ is 14.6 × 10⁻¹⁶ Ω m² in the ab plane and 33.5 along c, with a harmonic mean of 18.0."]}, "run_times": {"this_property": ["r²SCAN single point with band energies (10 atoms, 216 k-points, bands at 50 k-points): 46 s on 4 vCPUs (Intel Xeon).", "r²SCAN single point with band energies, 6 runs (10 atoms, 216 k-points): from 9 s (bands at 105 k-points) to 62 s (bands at 320 k-points) on 16 vCPUs, summing to 3.1 min.", "BoltzTraP2, band interpolation and Boltzmann transport, 4 runs (10 atoms, 6 bands): from 5 s (50 irreducible k-points) to 9 s (654 irreducible k-points) on 4 vCPUs (AMD EPYC), summing to 26 s.", "Together these used 54 vCPU-minutes."]}}